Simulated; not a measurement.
{"formula": "Pb2Zn3(PO4)2(TeO3)2", "space_group": "P2_1/c", "property": "refractive index and optical absorption", "method": {"name": "r²SCAN by independent particles, moved to HSE06's gap, without excitons, local fields, phonons or spin–orbit coupling", "program": "dft", "known_error": "In our tests on 54 crystals with direct gaps over 1.2 eV, it missed the refractive index measured below the gap by 3% on average, while Abbe numbers were about a quarter too high, and absorption near the edge was often only half the measured."}, "notes": ["If p, d or f levels of Pb and Te form a band edge, spin–orbit coupling mixes them, which can brighten a weak or forbidden transition, though not one that parity forbids, and can shrink the spread between polarisations.", "The onsets share the error of HSE06's gap. In our tests on 56 compounds of Tl, Pb or Bi, HSE06 without spin–orbit coupling missed the measured gap by 0.5 eV on average, and was usually too wide.", "Coordinates of k are in the reciprocal axes of the conventional cell.", "The remaining notes are on the crystal's structure and ground state.", "The gap in r²SCAN is typically 20 to 30% too narrow, by our tests.", "With spin–orbit coupling a gap in r²SCAN is usually too narrow, so it needn't be nearer the real one than the gap without."], "caution": "Some of these results are doubtful; see the notes after them.", "values": {"refractive_index_at_long_wavelengths": 1.95, "electronic_permittivity": 3.79, "refractive_index_at_589_nm": 1.99, "refractive_index_at_589_nm_by_polarisation": {"nearly perpendicular to the ab plane": 1.93, "at 9° from a": 2.01, "along b": 2.02}, "birefringence_at_long_wavelengths": 0.079, "birefringence_at_589_nm": 0.088, "abbe_number": 32, "onset_of_direct_absorption_at_1_per_μm_eV": 4.96, "onset_above_band_gap_eV": 0.72, "onset_of_direct_absorption_at_10_per_μm_eV": 5.3, "direct_absorption_at_589_nm_per_μm": 0, "efficiency_of_an_ideal_solar_cell_0.5_μm_thick_by_direct_absorption_percent": 0.0}, "structure": {"cell": {"a": 5.272, "b": 7.886, "c": 15.246, "beta": 89.62}, "sites": [["Pb", "4e", 0.4996, 0.0545, 0.1969], ["Zn", "2a", 0, 0, 0], ["Zn", "4e", 0.0124, 0.1149, 0.6149], ["P", "4e", 0.0385, 0.2436, 0.8064], ["Te", "4e", 0.4892, 0.2219, 0.4872], ["O", "4e", 0.0911, 0.1037, 0.8741], ["O", "4e", 0.1539, 0.0869, 0.3379], ["O", "4e", 0.1906, 0.1985, 0.721], ["O", "4e", 0.2449, 0.7555, 0.7133], ["O", "4e", 0.2473, 0.736, 0.4311], ["O", "4e", 0.2913, 0.1122, 0.0491], ["O", "4e", 0.297, 0.0456, 0.5409]], "relaxed_in": "r²SCAN", "starting_structure": "a measured one from the Crystallography Open Database"}, "ground_state": {"method": "r²SCAN", "program": "dft", "energy_above_hull_meV_per_atom": 0, "magnetic_order": "none"}, "notes_on_the_results": {"notes": ["Every transition is moved up by 0.86 eV, which makes the least direct gap 4.41 eV, as in HSE06. The band gap in HSE06 is 4.24 eV, and without phonons nothing is absorbed between the two.", "The transition across r²SCAN's least direct gap, at the zone-boundary point k = (0.5, 0, 0), is forbidden or nearly so: its Kane energy 2|p|²/m is under 0.01 eV. The first transition at that point whose mean Kane energy is 1 eV or more lies 1.55 eV higher.", "Direct absorption that is under 1 per μm, but can still matter in a thick piece, begins at the least direct gap of 4.41 eV.", "Some polarisation reaches 1 per μm at 4.85 eV, and at 5.06 eV all of them do, a spread of 0.21 eV. The first polarisation lies at 8° from a and the last along c, 84° apart.", "Up to 11 eV, the mean ε₂, smoothed by 0.1 eV, has a peak of 4.7 at 7.4 eV.", "Spin–orbit coupling, which is left out, narrows the least direct gap by 0.17 eV, and may move the onsets by as much.", "The remaining notes are on the crystal's structure and ground state.", "The ground state's band edges weren't searched for again with spin–orbit coupling, so its gap with that may be too wide."]}, "run_times": {"this_property": ["HSE06 single point with band energies (46 atoms, 8 k-points, bands at 4 k-points): 45 s on 16 vCPUs (AMD EPYC).", "r²SCAN single point with independent-particle optics (46 atoms, 30 k-points, 326 bands, k·p interpolation between the k-points): 73 s on 16 vCPUs (AMD EPYC).", "r²SCAN single point with independent-particle optics (46 atoms, 30 k-points, 1 k-point for the optics, 79 empty bands): 37 s on 16 vCPUs (AMD EPYC).", "Together these used 41 vCPU-minutes."]}}